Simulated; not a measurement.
{"series": "The step along [0001] on Ru(10-10)", "what_changes": "the terraces' width", "about": "These values are gathered from the members' own records, and the series may have further members that aren't given here. A pair of members is compared in the methods that have both. The methods disagree on it if two put it in opposite orders, each by more than any stated margin, and it's otherwise too close to tell if one is within that margin. Signs are counted likewise. A percentage is null where the mean size is within the margin. Agreement between methods doesn't show that they're right.", "quantities": [{"quantity": "the step's energy, in meV/Å, with its lowest ending", "methods_and_checks": ["Single points in VASP on PBEsol's structures, each stretched to the method's own bulk lattice, at 0 K and with no reconstruction. The slabs are about 18 Å thick, with 0.3 eV of smearing. The method missed our check against 13 measured step energies: r²SCAN+rVV10 was within 20% on Cu, Ag, Pt and Pb, but far off on TiN(111) and Nb(110). Its dipoles were 28% and 76% under two measured ones."], "members": [{"member": "4.0 Å, on (2-1-10)", "note": "Of the first ending: In r²SCAN+rVV10, spin lowers the thinner slab by 94 meV for each period of step, so that method's values, which are without spin, aren't of its lowest state. The other methods weren't tried with spin.", "r²SCAN+rVV10": 275.8, "PBEsol": 270.5, "RPBE": 225.2, "LDA": 283.0}, {"member": "6.7 Å, on (3-1-20)", "note": "Of the first ending: In r²SCAN+rVV10, spin lowers the thinner slab by 171 meV for each period of step, so that method's values, which are without spin, aren't of its lowest state. The other methods weren't tried with spin. Of the second ending: In r²SCAN+rVV10, spin lowers the thinner slab by 36 meV for each period of step, so that method's values, which are without spin, aren't of its lowest state. The other methods weren't tried with spin.", "r²SCAN+rVV10": 269.9, "PBEsol": 266.0, "RPBE": 221.4, "LDA": 278.1}, {"member": "9.4 Å, on (4-1-30)", "note": "Of the first ending: In r²SCAN+rVV10, spin lowers the thinner slab by 116 meV for each period of step, so that method's values, which are without spin, aren't of its lowest state. The other methods weren't tried with spin. Of the second ending: In r²SCAN+rVV10, spin lowers the thinner slab by 42 meV for each period of step, so that method's values, which are without spin, aren't of its lowest state. The other methods weren't tried with spin.", "r²SCAN+rVV10": 259.0, "PBEsol": 257.3, "RPBE": 211.7, "LDA": 269.5}, {"member": "14.8 Å, on (6-1-50)", "note": "Of the first ending: In r²SCAN+rVV10, spin lowers the thinner slab by 173 meV for each period of step, so that method's values, which are without spin, aren't of its lowest state. The other methods weren't tried with spin. Of the second ending: In r²SCAN+rVV10, spin lowers the thinner slab by 79 meV for each period of step, so that method's values, which are without spin, aren't of its lowest state. The other methods weren't tried with spin.", "r²SCAN+rVV10": 260.4, "PBEsol": 256.4, "RPBE": 211.6, "LDA": 268.4}], "agreement": {"margin": 3.0, "all methods": {"on_each_member's_sign": {"agree": 4, "disagree": 0}, "on_each_pair's_order": {"agree": 5, "disagree": 0, "too_close_to_tell": 1}}, "PBEsol against r²SCAN+rVV10": {"on_each_member's_sign": {"agree": 4, "disagree": 0}, "on_each_pair's_order": {"agree": 5, "disagree": 0, "too_close_to_tell": 1}, "mean_difference": -3.72, "mean_absolute_difference_as_percent_of_the_mean_size": 1.4, "mean_absolute_difference_in_changes_between_members_as_percent_of_their_mean_size": 18.2}, "RPBE against r²SCAN+rVV10": {"on_each_member's_sign": {"agree": 4, "disagree": 0}, "on_each_pair's_order": {"agree": 5, "disagree": 0, "too_close_to_tell": 1}, "mean_difference": -48.8, "mean_absolute_difference_as_percent_of_the_mean_size": 18.3, "mean_absolute_difference_in_changes_between_members_as_percent_of_their_mean_size": 17.0}, "LDA against r²SCAN+rVV10": {"on_each_member's_sign": {"agree": 4, "disagree": 0}, "on_each_pair's_order": {"agree": 5, "disagree": 0, "too_close_to_tell": 1}, "mean_difference": 8.48, "mean_absolute_difference_as_percent_of_the_mean_size": 3.2, "mean_absolute_difference_in_changes_between_members_as_percent_of_their_mean_size": 16.9}}}, {"quantity": "the step's dipole, in debye for each period, with its lowest ending", "methods_and_checks": ["Single points in VASP on PBEsol's structures, each stretched to the method's own bulk lattice, at 0 K and with no reconstruction. The slabs are about 18 Å thick, with 0.3 eV of smearing. The method missed our check against 13 measured step energies: r²SCAN+rVV10 was within 20% on Cu, Ag, Pt and Pb, but far off on TiN(111) and Nb(110). Its dipoles were 28% and 76% under two measured ones."], "members": [{"member": "4.0 Å, on (2-1-10)", "note": "Of the first ending: In r²SCAN+rVV10, spin lowers the thinner slab by 94 meV for each period of step, so that method's values, which are without spin, aren't of its lowest state. The other methods weren't tried with spin.", "r²SCAN+rVV10": 0.198, "PBEsol": 0.198, "RPBE": 0.193, "LDA": 0.195}, {"member": "6.7 Å, on (3-1-20)", "note": "Of the first ending: In r²SCAN+rVV10, spin lowers the thinner slab by 171 meV for each period of step, so that method's values, which are without spin, aren't of its lowest state. The other methods weren't tried with spin. Of the second ending: In r²SCAN+rVV10, spin lowers the thinner slab by 36 meV for each period of step, so that method's values, which are without spin, aren't of its lowest state. The other methods weren't tried with spin.", "r²SCAN+rVV10": 0.244, "PBEsol": 0.241, "RPBE": 0.379, "LDA": 0.236}, {"member": "9.4 Å, on (4-1-30)", "note": "Of the first ending: In r²SCAN+rVV10, spin lowers the thinner slab by 116 meV for each period of step, so that method's values, which are without spin, aren't of its lowest state. The other methods weren't tried with spin. Of the second ending: In r²SCAN+rVV10, spin lowers the thinner slab by 42 meV for each period of step, so that method's values, which are without spin, aren't of its lowest state. The other methods weren't tried with spin.", "r²SCAN+rVV10": 0.416, "PBEsol": 0.227, "RPBE": 0.39, "LDA": 0.222}, {"member": "14.8 Å, on (6-1-50)", "note": "Of the first ending: In r²SCAN+rVV10, spin lowers the thinner slab by 173 meV for each period of step, so that method's values, which are without spin, aren't of its lowest state. The other methods weren't tried with spin. Of the second ending: In r²SCAN+rVV10, spin lowers the thinner slab by 79 meV for each period of step, so that method's values, which are without spin, aren't of its lowest state. The other methods weren't tried with spin.", "r²SCAN+rVV10": 0.455, "PBEsol": 0.228, "RPBE": 0.398, "LDA": 0.225}], "agreement": {"margin": 0.02, "all methods": {"on_each_member's_sign": {"agree": 4, "disagree": 0}, "on_each_pair's_order": {"agree": 3, "disagree": 0, "too_close_to_tell": 3}}, "PBEsol against r²SCAN+rVV10": {"on_each_member's_sign": {"agree": 4, "disagree": 0}, "on_each_pair's_order": {"agree": 3, "disagree": 0, "too_close_to_tell": 3}, "mean_difference": -0.105, "mean_absolute_difference_as_percent_of_the_mean_size": 31.9, "mean_absolute_difference_in_changes_between_members_as_percent_of_their_mean_size": 91.9}, "RPBE against r²SCAN+rVV10": {"on_each_member's_sign": {"agree": 4, "disagree": 0}, "on_each_pair's_order": {"agree": 3, "disagree": 0, "too_close_to_tell": 3}, "mean_difference": 0.0118, "mean_absolute_difference_as_percent_of_the_mean_size": 17.0, "mean_absolute_difference_in_changes_between_members_as_percent_of_their_mean_size": 63.3}, "LDA against r²SCAN+rVV10": {"on_each_member's_sign": {"agree": 4, "disagree": 0}, "on_each_pair's_order": {"agree": 3, "disagree": 0, "too_close_to_tell": 3}, "mean_difference": -0.109, "mean_absolute_difference_as_percent_of_the_mean_size": 33.1, "mean_absolute_difference_in_changes_between_members_as_percent_of_their_mean_size": 91.9}}}]}